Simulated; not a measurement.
{"formula": "CaO", "space_group": "Fm-3m", "property": "the elastic constants, and the bulk, shear and Young's moduli", "method": {"name": "small strains, starting from the crystal as relaxed in PBE+D3", "program": "our DFT code", "run_in": "PBE+D3", "as_run": ["Our DFT code strained the relaxed crystal, in PBE+D3."], "in_general": "The cell is strained slightly along each independent direction, its atoms are relaxed, and the elastic constants are read from the stresses, in the ground state's own method and magnetic order. The moduli are Hill's means for a dense polycrystal at 0 K. They say how a perfect crystal gives at first, and nothing of when it yields or breaks. Our DFT code, VASP or ABINIT gives the forces and stresses, and our own scripts fit the constants to them. Outside our DFT code they also relax the atoms, and they correct VASP's stress for its cutoff."}, "notes": ["Our DFT code strained the relaxed crystal, in PBE+D3."], "structure": {"cell": {"a": 4.783}, "sites": [["Ca", "4a", 0, 0, 0], ["O", "4b", 0.5, 0.5, 0.5]], "relaxed_in": "PBE+D3", "starting_structure": "a measured one from the Crystallography Open Database"}, "values": {"bulk_modulus_in_GPa": 113, "shear_modulus_in_GPa": 79, "Young's_modulus_in_GPa": 193}, "notes_on_the_results": {"notes": ["Elastic constants in GPa (atoms relaxed under strains of about 1%): C₁₁ = 226, C₁₂ = 55.8, C₄₄ = 75.8.", "A polycrystal, by Hill's mean: bulk modulus 113 GPa, shear modulus 79.5 GPa, Young's modulus 193 GPa, Poisson's ratio 0.21."]}, "run_times": {"this_calculation": ["Our DFT code, PBE+D3 relaxation in a fixed cell for the elastic constants, 2 runs (2 atoms, 9×9×9 k-mesh, 1 step): 1 s each on 4 vCPUs (Intel Xeon)."]}}